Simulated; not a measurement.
{"formula": "C7H10CuF6NS2", "space_group": "C2/c", "property": "electric field gradients and quadrupole couplings", "method": {"name": "r²SCAN+rVV10", "program": "dft", "known_error": "In our tests on 74 crystals, 83 quadrupole couplings of various elements lay typically 10% from the measured ones, and within 25% four times in five, though small ones can be far off."}, "notes": ["The gradients are for atoms at rest. Vzz is the tensor's principal value of largest size. A coupling is the size of eQVzz/h, for the isotope's tabulated quadrupole moment Q (Stone, IAEA, INDC(NDS)-0833, 2021). A site's number counts its element's sites in the structure's order.", "Our tests had no ²H, and no ¹⁴N in a molecule. Where water or a CH₃, NH₃ or NH₄ group turns, a measured coupling is an average, and can be far smaller.", "The remaining notes are on the crystal's structure and ground state.", "r²SCAN+rVV10 puts Cu's and Ag's filled d levels too high, so such a compound's gap is typically 0.6 to 1.1 eV too narrow, and can close."], "caution": "Some of these results are doubtful; see the notes after them.", "values": {"sites": {"N": {"Vzz_1e21_V_per_m2": -6.05, "asymmetry": 0.07, "isotope": "14N", "quadrupole_coupling_size_MHz": 2.99, "highest_NQR_line_MHz": 2.3}, "H1": {"Vzz_1e21_V_per_m2": 2.73, "asymmetry": 0.07, "isotope": "2H", "quadrupole_coupling_size_MHz": 0.189, "highest_NQR_line_MHz": 0.145}, "H2": {"Vzz_1e21_V_per_m2": 2.67, "asymmetry": 0.08, "isotope": "2H", "quadrupole_coupling_size_MHz": 0.184, "highest_NQR_line_MHz": 0.142}, "H3": {"Vzz_1e21_V_per_m2": 2.86, "asymmetry": 0.04, "isotope": "2H", "quadrupole_coupling_size_MHz": 0.198, "highest_NQR_line_MHz": 0.15}, "H4": {"Vzz_1e21_V_per_m2": 2.81, "asymmetry": 0.03, "isotope": "2H", "quadrupole_coupling_size_MHz": 0.194, "highest_NQR_line_MHz": 0.147}, "H5": {"Vzz_1e21_V_per_m2": 2.81, "asymmetry": 0.03, "isotope": "2H", "quadrupole_coupling_size_MHz": 0.194, "highest_NQR_line_MHz": 0.147}, "Cu": {"Vzz_1e21_V_per_m2": -1.38, "asymmetry": 0.14, "Vzz_axis": "at 87° to its shortest bond (to C)", "isotope": "63Cu", "quadrupole_coupling_size_MHz": 7.35, "highest_NQR_line_MHz": 3.69}, "C1": {"Vzz_1e21_V_per_m2": 2.31, "asymmetry": 0.03}, "C2": {"Vzz_1e21_V_per_m2": 3.64, "asymmetry": 0.21}, "C3": {"Vzz_1e21_V_per_m2": -4.83, "asymmetry": 0.04}, "C4": {"Vzz_1e21_V_per_m2": 0.99, "asymmetry": 0.15}, "S": {"Vzz_1e21_V_per_m2": 16.2, "asymmetry": 0.83, "isotope": "33S", "quadrupole_coupling_size_MHz": 27.2, "highest_NQR_line_MHz": 15.1}, "F1": {"Vzz_1e21_V_per_m2": 26.5, "asymmetry": 0.03}, "F2": {"Vzz_1e21_V_per_m2": 26.5, "asymmetry": 0.02}, "F3": {"Vzz_1e21_V_per_m2": 26.4, "asymmetry": 0.01}}}, "structure": {"cell": {"a": 14.485, "b": 10.441, "c": 8.312, "beta": 113.96}, "sites": [["N", "4e", 0, 0.1896, 0.25], ["H", "8f", 0.043, 0.0345, 0.1436], ["H", "8f", 0.1132, 0.175, 0.1569], ["H", "8f", 0.1275, 0.0097, 0.4725], ["H", "8f", 0.1987, 0.1503, 0.4852], ["H", "8f", 0.2158, 0.0122, 0.377], ["Cu", "4e", 0, 0.5734, 0.25], ["C", "4e", 0, 0.315, 0.25], ["C", "8f", 0.0801, 0.1156, 0.2276], ["C", "8f", 0.0927, 0.2963, 0.7389], ["C", "8f", 0.16, 0.0697, 0.4017], ["S", "8f", 0.0887, 0.4097, 0.2184], ["F", "8f", 0.0484, 0.1926, 0.638], ["F", "8f", 0.1482, 0.2509, 0.902], ["F", "8f", 0.1602, 0.3388, 0.6759]], "relaxed_in": "r²SCAN+rVV10", "starting_structure": "a measured one from the Crystallography Open Database"}, "ground_state": {"method": "r²SCAN+rVV10", "program": "dft", "energy_above_hull_meV_per_atom": 305, "magnetic_order": "none"}, "notes_on_the_results": {"notes": ["By Löwdin's projections, Cu's d orbitals hold 9.44 electrons, and dxy + dx²−y² − (dxz + dyz)/2 − dz² is −0.44, with z along the axis of Vzz. These counts move charge from anions to cations, so they compare only between sites with like neighbours, and to about 0.03 electron. A positive imbalance makes Vzz more positive, but uneven p orbitals, which aren't counted, often outweigh it.", "Where the asymmetry is near 1, Vzz's sign and axis say little.", "The remaining notes are on the crystal's structure and ground state.", "Its volume ends 9% smaller than in the measured structure from which it began. The calculation leaves out thermal and zero-point expansion."]}, "run_times": {"this_property": ["r²SCAN+rVV10 single point with electric field gradients (54 atoms, 75 k-points): 22 s on 16 vCPUs (Intel Xeon).", "r²SCAN+rVV10 single point (54 atoms, 75 k-points): 42 s on 16 vCPUs (Intel Xeon).", "Together these used 17 vCPU-minutes."]}}